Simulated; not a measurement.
{"formula": "FePd7", "space_group": "Fm-3m", "property": "surface energy and work function", "of": {"face": "(1 1 0)", "termination": "half a plane of Pd, with FePd3 at 1.37 Å beneath it as cut"}, "method": {"name": "r²SCAN on a slab", "program": "dft", "known_error": "In our r²SCAN tests on four faces of Fe and Ni, work functions were 0.25 to 1.0 eV too low, and Fe's mean surface energy matched measurement; other magnets' are untested."}, "notes": ["The slab was started in the crystal's magnetic order, and no other was tried at the face.", "The surface stress is rough: in our test on one face of a metal, it went from 0.8 to 1.9 N/m with the mesh and the thickness.", "The moments are sizes, for each element's outermost atoms, however deep those lie. Each is within a sphere whose radius is about 0.4 of its atom's shortest bond, so a change in that bond at the face changes the value by that alone.", "The cut leaves half of one plane on each side, and a face that ends in a whole plane can have very different values.", "The cut breaks 42.1 Pd–Pd (2.75 Å) and 14.0 Fe–Pd (2.75 Å) bonds per nm², for the two new faces together.", "The slab is bare and stoichiometric. A learned potential (PET-OMat) chose its cut and starting positions, from which r²SCAN relaxed it. A reconstruction may have been missed, and no other thickness was tried.", "The remaining notes are on the crystal's structure and ground state.", "r²SCAN puts the magnetic metals Cr, Fe and Co too low in energy beside many of their compounds, so one that has been made can seem unstable, most of all where that element is among its competing phases.", "r²SCAN can give a metal moments that are too large, or that the real one lacks, and can choose the wrong order."], "caution": "The crystal's structure or ground state is in some doubt; see the notes after the results.", "values": {"surface_energy_J_per_m2": 1.79, "work_function_eV": 4.69, "tensile_surface_stress_averaged_over_directions_N_per_m": 1.3, "outer_atoms_move_out_from_slab_middle_A": {"Pd": -0.14}, "moment_within_spheres_of_topmost_atoms_μB": {"Pd": 0.36, "Fe": 3.63}, "their_moment_within_spheres_in_the_crystal_μB": {"Pd": 0.38, "Fe": 3.62}}, "structure": {"cell": {"a": 7.773}, "sites": [["Fe", "4a", 0, 0, 0], ["Pd", "4b", 0.5, 0.5, 0.5], ["Pd", "24d", 0, 0.25, 0.25]], "relaxed_in": "r²SCAN", "starting_structure": "a calculated one from the Open Quantum Materials Database", "slab": {"atoms": 32, "thickness_A": 11.0, "surface_cell": {"a": 5.5, "b": 7.77, "gamma": 90.0}}}, "ground_state": {"method": "r²SCAN", "program": "dft", "energy_above_hull_meV_per_atom": 38, "magnetic_order": "ferromagnetic"}, "notes_on_the_results": {"notes": ["Another cut of this face gives 1.77 J/m², as the mean of its two sides.", "The remaining notes are on the crystal's structure and ground state.", "Another structure of this formula, one from Alexandria in space group I4/mmm, lies 35 meV per atom below the crystal."]}, "run_times": {"this_property": ["The learned potential PET-OMat, first guess at the structure, which DFT may not use (8 atoms): 11 s on 4 vCPUs (AMD EPYC).", "The learned potential PET-OMat, screening and relaxations of candidate slabs, 3 runs (at most 96 atoms): from 28 s (1 face) to 72 s (7 faces) on 16 vCPUs, summing to 2.2 min.", "r²SCAN relaxation in a fixed cell, 4 runs (spin-polarised, cell with vacuum, 4 steps): from 39 s (24 atoms, 49 k-points) to 2.6 min (32 atoms, 35 k-points) on 16 vCPUs (Intel Xeon), summing to 6.9 min.", "r²SCAN single point, 4 runs (spin-polarised, cell with vacuum): from 77 s (24 atoms, 100 k-points) to 3.6 min (32 atoms, 70 k-points) on 16 vCPUs (Intel Xeon), summing to 11 min.", "r²SCAN single point, 3 runs (8 atoms, spin-polarised): from 2.3 min (1,500 k-points) to 4.9 min (1,680 k-points) on 4 vCPUs (Intel Xeon), summing to 10 min.", "Together these used 5.9 vCPU-hours.", "These runs were for 4 cuts of its faces together."]}}